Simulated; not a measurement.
{"formula": "Na3ScF6", "space_group": "P2_1/c", "property": "elastic stiffness", "method": {"name": "r²SCAN, from the stresses under strains of about 1% with the atoms relaxed, at 0 K", "program": "dft", "known_error": "In our tests of r²SCAN on semiconductors and insulators without moments, the bulk modulus was typically 6% from the measured one (167 crystals), and the shear modulus 4%, mostly too high (57)."}, "notes": ["The constants are the independent ones, in Voigt's notation, with x along a and y in the plane of a and b.", "The first three moduli are a polycrystal's, as Hill's means of Reuss's and Voigt's bounds, and they give the sound speeds and the Debye temperature. The hydrostatic bulk modulus is a single crystal's, in the limit of zero pressure. The minimum conductivity is Cahill's estimate of what vibrations alone would carry in the same solid fully disordered, at high temperature, and isn't the crystal's.", "An elastically stable crystal can still have unstable vibrations.", "The remaining notes are on the crystal's structure and ground state.", "The gap of a halide in r²SCAN is typically 25 to 35% too narrow, by our tests."], "values": {"bulk_modulus_GPa": 49.1, "shear_modulus_GPa": 25.7, "young_modulus_GPa": 65.6, "poisson_ratio": 0.28, "elastically_stable": true, "elastic_constants_GPa": {"C11": 79.1, "C12": 37.1, "C13": 27.3, "C22": 103, "C23": 30.5, "C33": 77.1, "C44": 25.9, "C55": 21.3, "C66": 28.4, "C15": -1.3, "C25": -0.8, "C35": 5.8, "C46": -0.1}, "density_g_per_cm3": 2.94, "hydrostatic_bulk_modulus_GPa": 48.4, "bulk_modulus_bounds_GPa": [48.4, 49.9], "shear_modulus_bounds_GPa": [25.2, 26.1], "universal_anisotropy_index": 0.19, "bulk_over_shear_modulus": 1.92, "young_moduli_along_x_y_z_GPa": [61.5, 80.7, 62.2], "linear_compressibilities_along_x_y_z_per_TPa": [7.55, 4.41, 8.68], "longitudinal_sound_speed_km_per_s": 5.33, "transverse_sound_speed_km_per_s": 2.96, "mean_sound_speed_km_per_s": 3.29, "debye_temperature_K": 418, "minimum_lattice_thermal_conductivity_W_per_m_K": 1.1}, "measured": ["Measured: bulk modulus 46 GPa (single crystal, high-pressure single-crystal X-ray diffraction).", "Measured: density 2.87 g/cm³ (β, X-ray density, X-ray diffraction)."], "structure": {"cell": {"a": 5.536, "b": 5.792, "c": 9.666, "beta": 123.73}, "sites": [["Na", "2a", 0, 0, 0], ["Na", "4e", 0.221, 0.0596, 0.7399], ["Sc", "2d", 0.5, 0, 0.5], ["F", "4e", 0.1474, 0.1792, 0.4455], ["F", "4e", 0.2483, 0.7137, 0.4198], ["F", "4e", 0.3966, 0.0682, 0.2681]], "relaxed_in": "r²SCAN", "starting_structure": "a measured one from the Crystallography Open Database"}, "ground_state": {"method": "r²SCAN", "program": "dft", "energy_above_hull_meV_per_atom": 0, "magnetic_order": "none"}, "run_times": {"this_property": ["r²SCAN relaxation in a fixed cell for the elastic constants, 9 runs (20 atoms, 72 k-points): from 11 s (3 steps) to 19 s (4 steps) on 16 vCPUs (AMD EPYC), summing to 2.2 min."]}}